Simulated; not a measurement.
{"formula": "SrNiPt", "space_group": "P6_3/mmc", "property": "magnetic ground state among collinear orders", "method": {"name": "r²SCAN", "program": "our DFT code", "known_error": "On metals of V to Ni other than oxides and halides in our tests, it told rightly whether a magnet has a net moment or is an antiferromagnet in 82 of 96, made strong magnets' net moments 14% too large on average, and gave moments to 13 of 22 that have no magnetic order. Its competing phases and elements may have used any of our builds. Put on one zero, their energies agreed within 0.13 meV per atom in nine of ten, but about one magnetic run in fifty ended in another state."}, "notes": ["The values leave out spin–orbit coupling."], "values": {"magnetic_order": "none", "kind_of_order_is_decided_in_this_method": true, "net_moment_μB_per_formula_unit": 0.0}, "structure": {"cell": {"a": 4.142, "c": 8.728}, "sites": [["Sr", "2a", 0, 0, 0], ["Ni", "2c", "1/3", "2/3", 0.25], ["Pt", "2d", "1/3", "2/3", 0.75]], "relaxed_in": "r²SCAN", "starting_structure": "a calculated one from the Alexandria database"}, "ground_state": {"method": "r²SCAN", "program": "our DFT code", "energy_above_hull_meV_per_atom": 96}, "repeats": [{"of": "relaxation and ground state", "report": ["VASP relaxed SrNiPt again in r²SCAN, from our DFT code's structure but with its own starting spins, with VASP's own PAW files and energies of the elements. Our DFT code's values are in brackets.", "It has space group P6_3/mmc, with a = 4.143 Å (4.142 Å), c = 8.706 Å (8.728 Å).", "Formation energy: −0.510 eV per atom (−0.505).", "Volume: 21.57 Å³ per atom (21.62).", "Gap: 0.00 eV (0.00)."], "run_times": {"this_calculation": ["VASP, r²SCAN single point, 4 runs (6 atoms): from 2.4 min (75 k-points, spin-polarised, light settings) to 7.2 min (324 k-points, spin-polarised, light settings) on 4 vCPUs, summing to 18 min.", "The learned potential PET-OMat, finite-difference Hessian to precondition DFT's relaxation, 2 runs (6 atoms): 9 s each on 4 vCPUs (Intel Xeon).", "VASP, r²SCAN relaxation (6 atoms, 196 k-points, 3 steps): 15 min on 4 vCPUs (AMD EPYC).", "VASP, r²SCAN relaxation (6 atoms, 500 k-points, 2 steps): 5.6 min on 16 vCPUs (AMD EPYC).", "VASP, r²SCAN single point with band energies (6 atoms, 500 k-points, bands at 104 k-points): 7.3 min on 16 vCPUs (AMD EPYC).", "Together these used 5.7 vCPU-hours."]}}], "notes_on_the_results": {"notes": ["No lower state came from starting with parallel spins."]}}